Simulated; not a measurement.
{"material": "amorphous Ta₉₃Al₇ oxide", "family": "amorphous high-κ oxides", "design": {"base": "Ta", "second": "Al", "second_percent": 7, "third": null, "third_percent": 0, "fourth": null, "fourth_percent": 0, "nitrogen": 0}, "nominal_atomic_percent": {"Al": 2.04, "O": 70.85, "Ta": 27.11}, "method": "One cell of this glass, which learned potentials quenched from the melt and DFT then relaxed. One cell's values scatter about the glass's. Springs kept the hot anions from pairing. So fast a quench leaves more disorder than a real glass has, and the composition may really crystallise or unmix. VASP then calculated the cells in r²SCAN+rVV10 at one k-point, without spin. A cell counts as relaxed if no force is over 0.15 eV/Å. A learned potential proposes how the ions follow a strain or a field, and directions in which it slides are pinned. That can leave one cell's modulus a fifth too high. The moduli are Voigt's averages, an upper bound. Neighbours are counted within 1.32 times the cation's usual distance to its three nearest anions, and their means are over the cations. The mean bond length averages each kind of bond's median. The formation energy is from the elements' crystals and molecules, whose runs had their own cutoff and k-meshes, with no correction. The electrons' responses are plain r²SCAN's. The spectrum is of independent electrons on a finer mesh, with the empty bands raised by HSE06's shift. Tauc's line is fitted where α is 30,000 to 200,000 per cm, and no gap is given where it ends well below the cells' lowest transitions. The index is at 633 nm, from ε∞ in a finite field, with that spectrum's dispersion.", "check_against_measurements": {"summary": "Against measurements on dense films and bulk glasses of oxides and oxynitrides, this method's mean error, and its root-mean-square error in a change, were: density 1% low and 5% (45 cases); Young's modulus 18% low and 21% (29 cases); index 1% high and 3% (34 cases); dielectric constant κ 3% low and 37% (76 cases); Tauc gap 13% low and 23% (31 cases, and 1 with no value). Over amorphous materials of all sorts, they were 1% high and 2% for 50 bond lengths, and 1% high and 13% for 53 coordination numbers. No formation energy or thermal conductivity was compared.", "properties": {"density": {"bar": "met", "least_change_taken_as_resolved": "12%"}, "Young's modulus": {"bar": "missed, with an error in a change of 21% (23% among films), against a bar of 11% and 64% for predicting no change", "least_change_taken_as_resolved": "26%"}, "refractive index": {"bar": "missed, with an error in a change of 4.1% among films, against a bar of 3.5% and 19% for predicting no change", "least_change_taken_as_resolved": "7%"}, "dielectric constant κ": {"bar": "missed, with an error in a change of 37% (45% among films), against a bar of 15% and 90% for predicting no change", "least_change_taken_as_resolved": "57%"}, "Tauc gap": {"bar": "missed, with an error in a change of 23%, against a bar of 9% and 39% for predicting no change", "least_change_taken_as_resolved": "26%"}, "mean bond length": {"bar": "missed, with an error in a change of 2.7% among films, against a bar of 2% and 22% for predicting no change", "least_change_taken_as_resolved": "4%"}, "mean coordination number": {"bar": "missed, with an error in a change of 13% (15% among films), against a bar of 10% and 69% for predicting no change", "least_change_taken_as_resolved": "17%"}}}, "atoms_in_the_cell": {"Al": 2, "O": 73, "Ta": 28}, "density_g_per_cm3": 7.415, "youngs_modulus_gpa": 79.744, "mean_coordination": 5.467, "mean_bond_length_angstrom": 1.95, "formation_energy_ev_per_atom": -3.013, "bulk_modulus_gpa": 66.926, "shear_modulus_gpa": 30.637, "failures": [], "structure_from_the_learned_potential": {"cubic_cell_side_angstrom": 11.247, "positions_angstrom": {"Al": [[11.185, 4.537, 8.242], [3.021, 0.2, 6.318]], "O": [[1.674, 7.83, 6.165], [10.118, 6.234, 3.23], [5.657, 3.8, 5.983], [6.894, 0.006, 5.264], [9.742, 0.364, 5.69], [2.953, 3.531, 5.674], [1.281, 4.593, 9.424], [7.406, 6.519, 1.229], [1.434, 6.806, 0.168], [10.767, 2.278, 4.018], [3.882, 3.674, 8.238], [3.288, 9.774, 6.056], [4.039, 5.289, 10.309], [2.708, 8.319, 3.518], [6.842, 0.212, 1.236], [5.105, 5.957, 7.855], [0.568, 10.93, 8.366], [3.017, 9.946, 9.897], [1.975, 9.472, 0.942], [4.166, 1.086, 5.341], [8.757, 10.439, 3.853], [5.325, 8.31, 5.06], [8.08, 4.295, 0.324], [5.562, 1.997, 3.609], [2.979, 7.351, 9.001], [7.11, 6.246, 6.063], [0.262, 8.278, 2.35], [5.226, 0.079, 10.064], [2.592, 4.013, 0.564], [9.556, 0.289, 1.951], [7.113, 9.159, 10.714], [0.338, 10.211, 4.252], [6.963, 8.817, 2.978], [7.947, 3.79, 7.822], [10.398, 2.344, 0.174], [4.218, 1.04, 1.479], [9.952, 4.26, 9.458], [3.975, 7.508, 0.117], [7.715, 2.698, 5.171], [4.875, 5.358, 1.814], [10.959, 4.427, 1.717], [3.867, 6.25, 5.413], [6.929, 2.304, 10.202], [1.927, 5.947, 2.398], [0.615, 4.58, 4.458], [9.703, 9.65, 7.391], [9.308, 4.709, 5.358], [11.007, 6.187, 7.716], [2.323, 5.478, 7.272], [6.566, 1.516, 7.424], [3.062, 10.82, 3.422], [8.354, 3.999, 2.836], [6.04, 3.136, 1.271], [6.708, 5.844, 3.587], [1.555, 0.687, 11.009], [0.772, 8.402, 9.227], [10.373, 10.616, 10.645], [9.862, 1.741, 8.355], [8.339, 8.434, 5.29], [8.922, 8.863, 1.142], [7.097, 9.887, 7.411], [9.351, 8.131, 9.628], [8.005, 0.102, 9.27], [1.417, 1.117, 6.112], [2.286, 2.354, 3.5], [3.479, 0.533, 7.948], [4.003, 2.157, 10.469], [9.963, 6.315, 0.316], [1.721, 2.07, 9.011], [0.319, 3.319, 6.94], [6.813, 6.69, 10.018], [5.256, 8.656, 8.874], [0.696, 0.289, 2.265]], "Ta": [[8.39, 10.168, 6.007], [11.118, 0.674, 0.546], [7.97, 10.134, 2.102], [0.175, 6.507, 1.782], [3.131, 0.56, 9.733], [2.891, 3.76, 9.823], [3.383, 8.12, 5.211], [9.854, 4.258, 0.048], [10.037, 4.399, 3.637], [6.852, 4.856, 1.904], [1.295, 3.009, 5.073], [4.07, 4.779, 6.626], [10.498, 9.537, 9.055], [2.388, 8.347, 10.665], [5.02, 6.863, 9.435], [8.234, 7.556, 11.079], [6.15, 1.684, 5.425], [6.483, 10.106, 9.237], [7.878, 1.93, 8.66], [3.793, 1.282, 3.299], [1.557, 9.716, 2.781], [10.379, 0.352, 3.837], [1.436, 6.983, 7.771], [0.39, 1.445, 7.805], [7.595, 4.415, 6.135], [5.735, 1.566, 0.373], [6.869, 7.474, 4.543], [3.243, 5.684, 1.023]]}}, "structure_relaxed_by_dft": {"cubic_cell_side_angstrom": 11.209, "positions_angstrom": {"Al": [[11.138, 4.529, 8.192], [3.016, 0.198, 6.283]], "O": [[1.672, 7.81, 6.118], [10.033, 6.19, 3.207], [5.645, 3.757, 5.979], [6.882, 11.202, 5.202], [9.684, 0.386, 5.683], [2.968, 3.487, 5.643], [1.296, 4.671, 9.343], [7.378, 6.536, 1.305], [1.412, 6.773, 0.187], [10.724, 2.291, 4.007], [3.865, 3.692, 8.229], [3.31, 9.739, 6.04], [4.029, 5.282, 10.302], [2.741, 8.286, 3.466], [6.813, 0.22, 1.238], [5.084, 5.951, 7.821], [0.595, 10.897, 8.374], [3.034, 9.925, 9.894], [1.864, 9.444, 0.919], [4.162, 1.077, 5.308], [8.771, 10.342, 3.843], [5.347, 8.28, 5.033], [7.994, 4.352, 0.272], [5.543, 2.022, 3.572], [2.956, 7.324, 8.958], [7.085, 6.249, 6.098], [0.244, 8.244, 2.409], [5.217, 0.086, 10.03], [2.571, 4.021, 0.574], [9.504, 0.306, 1.962], [7.082, 9.146, 10.723], [0.355, 10.178, 4.279], [6.951, 8.752, 2.959], [7.922, 3.761, 7.793], [10.302, 2.337, 0.188], [4.18, 1.015, 1.445], [9.945, 4.235, 9.445], [3.936, 7.505, 0.124], [7.71, 2.684, 5.144], [4.869, 5.372, 1.839], [10.955, 4.416, 1.695], [3.88, 6.227, 5.374], [6.935, 2.251, 10.17], [1.925, 5.947, 2.436], [0.629, 4.582, 4.423], [9.706, 9.608, 7.329], [9.289, 4.691, 5.343], [10.933, 6.174, 7.661], [2.305, 5.469, 7.174], [6.529, 1.468, 7.401], [3.053, 10.781, 3.411], [8.368, 3.903, 2.754], [6.009, 3.133, 1.258], [6.747, 5.693, 3.664], [1.551, 0.727, 10.989], [0.749, 8.378, 9.209], [10.352, 10.57, 10.645], [9.847, 1.741, 8.313], [8.345, 8.356, 5.266], [8.933, 8.834, 1.14], [7.069, 9.817, 7.365], [9.297, 8.119, 9.596], [8.057, 0.049, 9.205], [1.415, 1.097, 6.056], [2.263, 2.365, 3.446], [3.422, 0.555, 7.92], [4.004, 2.17, 10.421], [9.916, 6.311, 0.327], [1.699, 2.112, 8.995], [0.332, 3.312, 6.903], [6.775, 6.671, 10.015], [5.236, 8.644, 8.862], [0.681, 0.29, 2.283]], "Ta": [[8.356, 10.105, 5.975], [11.063, 0.684, 0.566], [7.95, 10.093, 2.091], [0.168, 6.481, 1.806], [3.101, 0.58, 9.716], [2.857, 3.764, 9.816], [3.395, 8.091, 5.179], [9.792, 4.258, 0.067], [9.998, 4.347, 3.628], [6.833, 4.829, 1.906], [1.296, 3.002, 5.034], [4.052, 4.752, 6.607], [10.431, 9.527, 9.027], [2.336, 8.334, 10.617], [4.983, 6.841, 9.411], [8.202, 7.521, 11.065], [6.139, 1.679, 5.386], [6.468, 10.071, 9.211], [7.867, 1.902, 8.611], [3.778, 1.29, 3.271], [1.545, 9.678, 2.789], [10.342, 0.343, 3.839], [1.407, 6.96, 7.725], [0.402, 1.436, 7.76], [7.558, 4.42, 6.109], [5.713, 1.553, 0.363], [6.879, 7.418, 4.511], [3.231, 5.711, 1.044]]}}, "run_times": ["melt and quench on the learned potential PET-MAD-S 1.6 (with VASP's single points, to correct its pressure), 6 runs (103 atoms): 6,768 to 9,051 s each on 4 vCPUs (AMD EPYC).", "r²SCAN+rVV10 relaxation in VASP, 6 runs (103 atoms): 595 to 1,066 s each on 16 vCPUs (AMD EPYC, Intel Xeon).", "r²SCAN response to a field in VASP, 4 runs (103 atoms): 1,440 to 2,618 s each on 16 vCPUs (AMD EPYC, Intel Xeon).", "r²SCAN+rVV10 force constants in VASP, 4 runs (103 atoms): 413 to 723 s each on 16 vCPUs (AMD EPYC, Intel Xeon).", "r²SCAN+rVV10 elastic constants in VASP, 6 runs (103 atoms): 792 to 1,484 s each on 16 vCPUs (AMD EPYC, Intel Xeon).", "HSE06 levels in VASP, 4 runs (103 atoms): 305 to 425 s each on 16 vCPUs (AMD EPYC, Intel Xeon).", "r²SCAN optical spectrum in VASP, 4 runs (103 atoms): 471 to 1,078 s each on 16 vCPUs (AMD EPYC, Intel Xeon)."]}